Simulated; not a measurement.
{"formula": "MgZn3F8", "space_group": "Cm", "property": "relaxed structure and formation energy", "method": {"name": "r²SCAN", "program": "dft", "known_error": "On oxides and halides in our tests, it missed measured formation enthalpies by 0.07 eV per atom and volumes by 1% on average. Its competing phases and elements may have used any of our builds. Put on one zero, their energies agreed within 0.13 meV per atom in nine of ten, but about one magnetic run in fifty ended in another state."}, "notes": ["A learned potential took the relaxation's first steps, and DFT finished it. No distortion of lower symmetry was looked for, except any that an order of spins or orbitals brings, so the crystal may be unstable against one.", "The hull is built from a list of measured and predicted phases of these elements, in the same method. Most of those were relaxed by a learned potential and then loosely by DFT, which in a few left the potential's cell as it was.", "A label such as Zn1 counts that element's sites, in the structure's order.", "The formation energy is relative to hcp Mg, hcp Zn and F₂ molecules.", "Our list of phases has no other structure of this formula, so none was compared.", "The gap of a halide in r²SCAN is typically 25 to 35% too narrow, by our tests."], "structure": {"cell": {"a": 12.755, "b": 3.901, "c": 6.671, "beta": 106.92}, "sites": [["Mg", "2a", 0, 0, 0], ["Zn", "2a", 0.1008, 0, 0.5893], ["Zn", "2a", 0.2994, 0, 0.0063], ["Zn", "2a", 0.3992, 0, 0.5939], ["F", "2a", 0.0616, 0, 0.2927], ["F", "2a", 0.1359, 0, 0.9172], ["F", "2a", 0.2637, 0, 0.6822], ["F", "2a", 0.3294, 0, 0.3028], ["F", "2a", 0.468, 0, 0.9502], ["F", "2a", 0.5605, 0, 0.5982], ["F", "2a", 0.8415, 0, 0.0003], ["F", "2a", 0.9359, 0, 0.6655]], "relaxed_in": "r²SCAN", "before_relaxation": {"source": "a calculated one from the Alexandria database", "space_group": "Cm", "cell": {"a": 13.045, "b": 3.945, "c": 6.798, "beta": 107.16}, "sites": [["Mg", "2a", 0, 0, 0], ["Zn", "2a", 0.0999, 0, 0.5857], ["Zn", "2a", 0.2971, 0, 0.0083], ["Zn", "2a", 0.3958, 0, 0.5918], ["F", "2a", 0.0645, 0, 0.2903], ["F", "2a", 0.1338, 0, 0.913], ["F", "2a", 0.2626, 0, 0.6863], ["F", "2a", 0.3209, 0, 0.3027], ["F", "2a", 0.4676, 0, 0.952], ["F", "2a", 0.5553, 0, 0.5909], ["F", "2a", 0.8429, 0, 0.0074], ["F", "2a", 0.9333, 0, 0.6667]]}}, "values": {"formation_energy_eV_per_atom": -2.834, "energy_above_hull_meV_per_atom": 68, "cohesive_energy_eV_per_atom": 3.93, "band_gap_eV": 4.78, "gap_is_direct": false, "least_direct_gap_eV": 5.23, "density_g_per_cm3": 3.89, "volume_Å3_per_atom": 13.23, "magnetic_order": "none", "dimensions_of_bonding": 3, "is_polar": true, "nearest_neighbours_Å": {"Mg–F": 1.88, "Zn–F": 1.89}, "neighbours": {"Mg": "6 F at 1.88 to 2.14 Å [MgF₆ octahedron, uneven bonds, angles 79 to 100°]", "Zn1, Zn2 and Zn3": "6 F at 1.89 to 2.30 Å [ZnF₆ octahedron, uneven bonds, angles 73 to 105°]", "F1": "1 Mg at 1.88 Å and 1 Zn at 1.89 Å", "F2 and F7": "1 Mg at 1.97 to 2.02 Å and 2 Zn at 2.00 to 2.10 Å", "F3 and F6": "3 Zn at 1.98 to 2.08 Å", "F4": "2 Zn at 1.89 and 1.90 Å (164° apart)", "F5": "2 Mg at 2.00 Å (154° apart) and 2 Zn at 2.28 and 2.29 Å", "F8": "3 Zn (2 at 2.03 and 1 at 2.30 Å) and 1 Mg at 2.14 Å"}, "shortest_distances_of_other_pairs_Å": {"Zn–Zn": 3.17, "Mg–Zn": 3.23, "Mg–Mg": 3.9}, "lowest_mixture_of_other_formulas": [{"formula": "ZnF2", "space_group": "P4_2/mnm", "share_of_atoms": 0.75, "formation_energy_eV_per_atom": -2.591, "structure_is_from": "the Materials Project"}, {"formula": "MgF2", "space_group": "P4_2/mnm", "share_of_atoms": 0.25, "formation_energy_eV_per_atom": -3.835, "structure_is_from": "the Materials Project"}], "energy_above_that_mixture_meV_per_atom": 68}, "notes_on_the_results": {"notes": ["Through its 6 F, Mg shares edges with 5 Zn, and corners with 2 Mg (Mg–F–Mg 154°) and 2 Zn. Through its 6 F, Zn1 shares edges with 1 Mg and 3 Zn, and corners with 1 Mg and 3 Zn (Zn–F–Zn 146 to 149°). Through its 6 F, Zn2 shares edges with 2 Mg and 2 Zn, and corners with 1 Mg and 3 Zn (Zn–F–Zn 149 to 164°). Through its 6 F, Zn3 shares edges with 2 Mg and 3 Zn, and corners with 4 Zn (Zn–F–Zn 146 to 164°).", "No moments survive from a start with parallel spins.", "The band gap is indirect, from the zone-boundary point k = (0.5, 0.5, −0.5) to Γ. The least direct gap lies at Γ. Here k is in the reciprocal axes of the conventional cell."]}, "run_times": {"relaxation_and_ground_state": ["The learned potential PET-MAD, first guess at the structure, which DFT may not use (12 atoms): 12 s on 4 vCPUs (AMD EPYC).", "r²SCAN single point, 2 runs (12 atoms): 13 s (72 k-points, spin-polarised) and 19 s (240 k-points) on 4 vCPUs (AMD EPYC).", "r²SCAN relaxation (12 atoms, 72 k-points, 5 steps): 16 s on 4 vCPUs (AMD EPYC).", "r²SCAN single point with band energies (12 atoms, 72 k-points, bands at 138 k-points): 10 s on 16 vCPUs (AMD EPYC).", "r²SCAN single point with band energies, 2 runs (12 atoms, 72 k-points): 12 s (bands at 28 k-points) and 12 s (bands at 15 k-points) on 4 vCPUs (AMD EPYC).", "Together these used 8.3 vCPU-minutes."]}}